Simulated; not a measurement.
{"formula": "BaAgScSe3", "space_group": "Cmcm", "property": "electric field gradients and quadrupole couplings", "method": {"name": "r²SCAN+rVV10", "program": "dft", "known_error": "In our tests on 74 crystals, 83 quadrupole couplings of various elements lay typically 10% from the measured ones, and within 25% four times in five, though small ones can be far off."}, "notes": ["The gradients are for atoms at rest. Vzz is the tensor's principal value of largest size. A coupling is the size of eQVzz/h, for the isotope's tabulated quadrupole moment Q (Stone, IAEA, INDC(NDS)-0833, 2021). A site's number counts its element's sites in the structure's order.", "The remaining notes are on the crystal's structure and ground state.", "r²SCAN+rVV10 puts Cu's and Ag's filled d levels too high, so such a compound's gap is typically 0.6 to 1.1 eV too narrow, and can close."], "caution": "The crystal's structure or ground state is in some doubt; see the notes after the results.", "structure": {"cell": {"a": 4.149, "b": 13.963, "c": 10.398}, "sites": [["Ag", "4c", 0, 0.4651, 0.25], ["Ba", "4c", 0, 0.7517, 0.25], ["Sc", "4a", 0, 0, 0], ["Se", "4c", 0, 0.0759, 0.25], ["Se", "8f", 0, 0.3679, 0.0404]], "relaxed_in": "r²SCAN+rVV10", "starting_structure": "a calculated one from the Alexandria database"}, "values": {"sites": {"Ag": {"Vzz_1e21_V_per_m2": -2.12, "asymmetry": 0.75}, "Ba": {"Vzz_1e21_V_per_m2": 1.76, "asymmetry": 0.4, "isotope": "137Ba", "quadrupole_coupling_size_MHz": 10.0, "highest_NQR_line_MHz": 5.14}, "Sc": {"Vzz_1e21_V_per_m2": 1.38, "asymmetry": 0.11, "Vzz_axis": "at 48° to its shortest bond (to Se)", "isotope": "45Sc", "quadrupole_coupling_size_MHz": 7.35, "highest_NQR_line_MHz": 1.57}, "Se1": {"Vzz_1e21_V_per_m2": -3.34, "asymmetry": 0.71}, "Se2": {"Vzz_1e21_V_per_m2": 7.6, "asymmetry": 0.65}}}, "ground_state": {"method": "r²SCAN+rVV10", "program": "dft", "energy_above_hull_meV_per_atom": 27, "magnetic_order": "none"}, "notes_on_the_results": {"notes": ["Among the atoms of Sc, Vzz lies along 2 different directions.", "The remaining notes are on the crystal's structure and ground state.", "The crystal lies 27 meV per atom above another structure of this formula, one from OQMD in space group Pnma."]}, "run_times": {"this_property": ["r²SCAN+rVV10 single point with electric field gradients (12 atoms, 144 k-points): 30 s on 4 vCPUs (AMD EPYC)."]}}